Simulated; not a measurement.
{"formula": "Ti2V2Co", "space_group": "I4/mmm", "property": "magnetic ground state among collinear orders", "method": {"name": "r²SCAN", "program": "dft", "known_error": "On metals of V to Ni other than oxides and halides in our tests, it told rightly whether a magnet has a net moment or is an antiferromagnet in 82 of 96, made strong magnets' net moments 14% too large on average, and gave moments to 13 of 22 that have no magnetic order. Its competing phases and elements may have used one too. Put on one zero, their energies agreed within 0.13 meV per atom in nine of ten, but about one magnetic run in fifty ended in another state."}, "notes": ["The moments are spins alone, and a site's is that within a sphere whose radius is about 0.4 of its atom's shortest bond.", "r²SCAN puts the magnetic metals Cr, Fe and Co too low in energy beside many of their compounds, so one that has been made can seem unstable, most of all where that element is among its competing phases.", "Plain r²SCAN's moments in the antiferromagnetic metals that we tested were about right where the measured ones are large, but 1 to 2 μB too high where those are about 2 μB or less. Plain r²SCAN also gives moments, small or large, to many metals that have no magnetic order."], "caution": "Some of these results are doubtful; see the notes after them.", "values": {"magnetic_order": "antiferromagnetic", "kind_of_order_is_decided_in_this_method": false, "net_moment_μB_per_formula_unit": 0.0, "site_moments_μB": {"Ti": [0.19, -0.19], "V": [0.06, -0.06], "Co": [1.19, -1.19]}, "list_of_orders": [{"order": "the ground state's order", "energy_meV_per_magnetic_atom": -4.2}, {"order": "parallel spins on Co", "energy_meV_per_magnetic_atom": 0}, {"order": "spins opposed in half of the V–V pairs at 2.51 Å and half of the Co–Co pairs at 3.03 Å (0.2 μB on V)", "energy_meV_per_magnetic_atom": 59}, {"order": "spins opposed in all of the V–V pairs at 2.51 Å and 1/4 of the Co–Co pairs at 3.03 Å", "energy_meV_per_magnetic_atom": 60}]}, "structure": {"cell": {"a": 3.028, "c": 15.175}, "sites": [["Ti", "4e", 0, 0, 0.4024], ["V", "4e", 0, 0, 0.2071], ["Co", "2a", 0, 0, 0]], "relaxed_in": "r²SCAN", "starting_structure": "a calculated one from the Alexandria database"}, "ground_state": {"method": "r²SCAN", "program": "dft", "energy_above_hull_meV_per_atom": 18}, "notes_on_the_results": {"notes": ["By their coarse meshes of k-points, the list's energies can be several meV off.", "The magnetic order is undecided, since the lowest states are too close to rank with confidence. The values are for one of them. Spins are parallel out to 6.77 Å, and opposed in all of the Co–Co pairs at 7.88 Å and in none at 8.56 Å. The spins form alternating (001) layers, 7.6 Å apart.", "This is the lowest state found from eight collinear starts. The list's distances and energies, per Co, are from rougher runs with fewer k-points, on the structure relaxed from parallel spins. With the full k-points, and relaxed only where that promised a gain, this state lies 3.5 meV per Co below the state whose large Co spins are parallel. Relaxing this order promised next to no gain, so its structure is the one to which the parallel start relaxed. The list leaves out further states, from +74 up."]}}